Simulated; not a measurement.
{"formula": "Ru2TiAl", "space_group": "Fm-3m", "property": "Bader charges", "method": {"name": "r²SCAN, with Bader's analysis of the density", "program": "our DFT code", "known_error": "In our tests on over 100 crystals, our DFT code's and VASP's mean charges of an element differed by 0.01 e in the median, and by about 0.3 e at most, in perchlorates, where our DFT code's match a calculation with all the electrons."}, "notes": ["A Bader charge is not an oxidation state: in a salt it's usually smaller, and in an alloy it also counts how the atoms share the space.", "Our own script averages the atoms' charges, and gives any maximum of the density on a bond between two like atoms of a non-metal or metalloid to those atoms.", "Electrons between the atoms, as in an electride, count as an atom's unless the density has a maximum there."], "structure": {"cell": {"a": 6.053}, "sites": [["Ru", "8c", 0.25, 0.25, 0.25], ["Ti", "4a", 0, 0, 0], ["Al", "4b", 0.5, 0.5, 0.5]], "relaxed_in": "r²SCAN", "starting_structure": "a calculated one from the Open Quantum Materials Database"}, "values": {"mean_charges_e": {"Ru": -1.67, "Ti": 1.47, "Al": 1.86}, "mean_basin_volumes_Å3": {"Ru": 20.4, "Ti": 8.8, "Al": 5.8}}, "ground_state": {"method": "r²SCAN", "program": "our DFT code", "energy_above_hull_meV_per_atom": 0, "magnetic_order": "none"}, "run_times": {"this_property": ["Our DFT code, r²SCAN single point with Bader charges (4 atoms, 16×16×16 k-mesh): 10 s on 4 vCPUs (AMD EPYC)."]}}